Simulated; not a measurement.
{"formula": "LiTaO3", "space_group": "R-3", "property": "infrared spectrum", "method": {"name": "r²SCAN, from the harmonic vibrations at Γ and the Born charges", "program": "dft", "known_error": "In our tests of r²SCAN on 200 measured infrared and Raman lines of 41 crystals, half of the frequencies were within 1.6% and nine in ten within 7%, soft ones worst, but no intensity was compared with a measurement."}, "notes": ["By symmetry, the optical modes are 5Ag + 5Eg, seen in Raman spectra alone; and 4Au + 4Eu, seen in infrared spectra alone.", "Only a few kinds of bond are examined in naming a mode's motion, so it may also stretch others.", "The lines are at their harmonic, transverse frequencies. Stability away from Γ wasn't calculated. Intensities are areas, averaged over directions and for a mole of the formula as it's written. A relative one has the largest as 100, and is null where symmetry forbids the line. Brackets give the direction of the field that is absorbed. Only the main shares of the kinetic energy are given.", "The values leave out spin–orbit coupling.", "The remaining notes are on the crystal's structure and ground state.", "In a wide-gap oxide of Ti, V, Nb, Ta, Mo or W, the gap in r²SCAN is typically 0 to 15% below the measured edge of absorption, by our tests."], "structure": {"cell": {"a": 5.213, "c": 14.243}, "sites": [["Li", "6c", 0, 0, 0.1414], ["Ta", "6c", 0, 0, 0.3522], ["O", "18f", 0.0162, 0.3794, 0.9226]], "relaxed_in": "r²SCAN", "starting_structure": "a calculated one from the Open Quantum Materials Database"}, "values": {"infrared_active_lines": 8, "strongest_line_cm-1": 263, "its_intensity_km_per_mol": 1686, "total_intensity_km_per_mol": 4757, "highest_polar_longitudinal_frequency_cm-1": 803, "lines": [{"frequency_cm-1": 120, "symmetry": "Ag", "relative_intensity": null, "raman_active": true, "kinetic_energy": "Ta 96%"}, {"frequency_cm-1": 195, "symmetry": "Eu (⊥ c)", "relative_intensity": 26, "raman_active": false, "kinetic_energy": "Li 95%"}, {"frequency_cm-1": 197, "symmetry": "Eg", "relative_intensity": null, "raman_active": true, "kinetic_energy": "O 44%, Ta 41%, Li 15%"}, {"frequency_cm-1": 242, "symmetry": "Eg", "relative_intensity": null, "raman_active": true, "kinetic_energy": "Ta 46%, O 44%"}, {"frequency_cm-1": 244, "symmetry": "Ag", "relative_intensity": null, "raman_active": true, "kinetic_energy": "Li 56%, O 41%"}, {"frequency_cm-1": 254, "symmetry": "Au (∥ c)", "relative_intensity": 19, "raman_active": false, "kinetic_energy": "O 68%, Li 30%"}, {"frequency_cm-1": 263, "symmetry": "Eu (⊥ c)", "relative_intensity": 100, "raman_active": false, "kinetic_energy": "O 85%, Ta 15%"}, {"frequency_cm-1": 278, "symmetry": "Eg", "relative_intensity": null, "raman_active": true, "kinetic_energy": "Li 73%, O 20%"}, {"frequency_cm-1": 300, "symmetry": "Au (∥ c)", "relative_intensity": 15, "raman_active": false, "kinetic_energy": "Li 59%, O 39%"}, {"frequency_cm-1": 342, "symmetry": "Ag", "relative_intensity": null, "raman_active": true, "kinetic_energy": "O 59%, Li 41%"}, {"frequency_cm-1": 422, "symmetry": "Eu (⊥ c)", "relative_intensity": 28, "raman_active": false, "kinetic_energy": "O 97%", "motion": "stretches Ta–O"}, {"frequency_cm-1": 497, "symmetry": "Ag", "relative_intensity": null, "raman_active": true, "kinetic_energy": "O 99%", "motion": "stretches Ta–O"}, {"frequency_cm-1": 504, "symmetry": "Eg", "relative_intensity": null, "raman_active": true, "kinetic_energy": "O 99%", "motion": "stretches Ta–O"}, {"frequency_cm-1": 505, "symmetry": "Au (∥ c)", "relative_intensity": 14, "raman_active": false, "kinetic_energy": "O 74%, Ta 18%", "motion": "stretches Ta–O"}, {"frequency_cm-1": 580, "symmetry": "Eu (⊥ c)", "relative_intensity": 78, "raman_active": false, "kinetic_energy": "O 94%", "motion": "stretches Ta–O"}, {"frequency_cm-1": 672, "symmetry": "Eg", "relative_intensity": null, "raman_active": true, "kinetic_energy": "O 93%", "motion": "stretches Ta–O"}, {"frequency_cm-1": 733, "symmetry": "Ag", "relative_intensity": null, "raman_active": true, "kinetic_energy": "O 99%", "motion": "stretches Ta–O"}, {"frequency_cm-1": 793, "symmetry": "Au (∥ c)", "relative_intensity": 2, "raman_active": false, "kinetic_energy": "O 99%", "motion": "stretches Ta–O"}]}, "ground_state": {"method": "r²SCAN", "program": "dft", "energy_above_hull_meV_per_atom": 53, "magnetic_order": "none"}, "notes_on_the_results": {"notes": ["The Born charges, as means over directions and each element's atoms, are 1.29 for Li, 5.49 for Ta and −2.26 for O. A line's dipole needn't follow from the mean Born charges, since their principal values run from 3.25 to 6.60 for Ta and from −3.81 to −1.08 for O.", "The remaining notes are on the crystal's structure and ground state.", "The crystal lies 53 meV per atom above another structure of this formula, a measured one (COD 2101846) in space group R3c."]}, "run_times": {"this_property": ["r²SCAN DFPT Γ-point phonons, permittivity and Born charges with their ground state (10 atoms, 98 k-points, further k-points of its own for the field's response): 19 s on 16 vCPUs (Intel Xeon)."]}}